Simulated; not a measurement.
{"formula": "Nb10Ge6P", "space_group": "P-31m", "property": "electric field gradients and quadrupole couplings", "method": {"name": "r²SCAN", "program": "dft", "known_error": "In our tests on 74 crystals, 83 quadrupole couplings of various elements lay typically 10% from the measured ones, and within 25% four times in five, though small ones can be far off."}, "notes": ["The gradients are for atoms at rest. Vzz is the tensor's principal value of largest size. A coupling is the size of eQVzz/h, for the isotope's tabulated quadrupole moment Q (Stone, IAEA, INDC(NDS)-0833, 2021). A site's number counts its element's sites in the structure's order."], "caution": "Some of these results are doubtful; see the notes after them.", "structure": {"cell": {"a": 7.782, "c": 5.347}, "sites": [["Nb", "2c", "1/3", "2/3", 0], ["Nb", "2d", "1/3", "2/3", 0.5], ["Nb", "6k", 0.256, 0, 0.2622], ["Ge", "6k", 0.3944, 0, 0.7494], ["P", "1a", 0, 0, 0]], "relaxed_in": "r²SCAN", "starting_structure": "a guess, made by putting other elements into another crystal's structure, and relaxing or resizing it with learned potentials"}, "values": {"sites": {"Nb1": {"Vzz_1e21_V_per_m2": -5.23, "asymmetry": 0.0, "Vzz_axis": "along c (towards a neighbouring Nb)", "isotope": "93Nb", "quadrupole_coupling_size_MHz": 40.5, "highest_NQR_line_MHz": 6.75}, "Nb2": {"Vzz_1e21_V_per_m2": -3.06, "asymmetry": 0.0, "Vzz_axis": "along c (towards a neighbouring Nb)", "isotope": "93Nb", "quadrupole_coupling_size_MHz": 23.7, "highest_NQR_line_MHz": 3.95}, "Nb3": {"Vzz_1e21_V_per_m2": 2.85, "asymmetry": 0.7, "Vzz_axis": "at 71° to its shortest bond (to P)", "isotope": "93Nb", "quadrupole_coupling_size_MHz": 22.1, "highest_NQR_line_MHz": 3.53}, "Ge": {"Vzz_1e21_V_per_m2": 8.02, "asymmetry": 0.66, "isotope": "73Ge", "quadrupole_coupling_size_MHz": 38.0, "highest_NQR_line_MHz": 6.11}, "P": {"Vzz_1e21_V_per_m2": -1.06, "asymmetry": 0.0}}}, "ground_state": {"method": "r²SCAN", "program": "dft", "energy_above_hull_meV_per_atom": 0, "magnetic_order": "none"}, "notes_on_the_results": {"notes": ["By Löwdin's projections, Nb1's d orbitals hold 4.38 electrons, and dxy + dx²−y² − (dxz + dyz)/2 − dz² is −0.16, with z along the axis of Vzz; Nb2's d orbitals hold 4.39 electrons, and dxy + dx²−y² − (dxz + dyz)/2 − dz² is −0.08, with z along the axis of Vzz; Nb3's d orbitals hold 4.38 electrons, and dxy + dx²−y² − (dxz + dyz)/2 − dz² is +0.05, with z along the axis of Vzz. These counts move charge from anions to cations, so they compare only between sites with like neighbours, and to about 0.03 electron. A positive imbalance makes Vzz more positive, but uneven p orbitals, which aren't counted, often outweigh it.", "At Ge and P, a coarser mesh of k-points may change the gradient by up to a quarter, or by 0.04 × 10²¹ V/m² where it is small."]}, "run_times": {"this_property": ["r²SCAN single point with electric field gradients, 2 runs (17 atoms): 9 s (324 k-points) and 16 s (768 k-points) on 16 vCPUs (AMD EPYC).", "r²SCAN single point (17 atoms, 324 k-points): 15 s on 16 vCPUs (AMD EPYC).", "Together these used 11 vCPU-minutes."]}}